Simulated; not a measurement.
{"formula": "NbSbO4", "space_group": "Pna2_1", "property": "point defect", "of": {"defect": "Sn on Sb's site"}, "method": {"name": "DD-RSH-CAM supercell at one k-point, with the atoms held where r²SCAN left them after a search in PBEsol, and corrected for its size", "program": "VASP 6.6.1, with our DFT code for the band gap and the permittivities, and pydefect 0.10.1 for the correction", "known_error": "Seventeen donors' levels were 0.19 eV from measured ones on average, but the six deeper than 0.1 eV were 0.4 off and the worst 1.7."}, "notes": ["Charges from +1 to −1 were calculated, in a supercell of 96 atoms whose images lie 11.1 Å apart. There, at one mean-value k-point, away from Γ, VASP relaxed nine defect structures with PBEsol, and then, with r²SCAN, the best at each charge that the defect held. A relaxation stops, often at its first step in the second functional, once it is predicted to gain under 4 meV more in the first or 8 meV in the second, and that gain is counted. One that runs out of steps may have up to 50 meV left. The size correction (after Kumagai and Oba) uses a static permittivity of 28 to 127 by axis.", "Only the nearest neighbours are listed, so longer bonds may be left out.", "The remaining notes are on the crystal's structure and ground state.", "The gap in r²SCAN is typically 20 to 30% too narrow, by our tests."], "caution": "Some of these results are doubtful; see the notes after them.", "structure": {"cell": {"a": 5.567, "b": 4.93, "c": 11.915}, "sites": [["Nb", "4a", 0.1066, 0.014, 0], ["Sb", "4a", 0.0405, 0.4521, 0.253], ["O", "4a", 0.0768, 0.7025, 0.4361], ["O", "4a", 0.138, 0.2188, 0.5373], ["O", "4a", 0.1474, 0.8343, 0.8359], ["O", "4a", 0.1729, 0.1667, 0.1462]], "relaxed_in": "r²SCAN", "starting_structure": "a measured one from the Crystallography Open Database"}, "values": {"host_band_gap_eV": 4.3, "stable_charges": [1, -1], "transition_levels": [{"charges": "+1/-1", "above_valence_band_eV": 1.82, "below_conduction_band_eV": 2.48}]}, "ground_state": {"method": "r²SCAN", "program": "our DFT code", "energy_above_hull_meV_per_atom": 0, "magnetic_order": "none"}, "notes_on_the_results": {"notes": ["VASP then ran DD-RSH-CAM on three of the defect's structures and on the perfect cell, with the atoms held. Those are the states that were stable in r²SCAN or might become so, and the hybrid hasn't tested any other charge. The valence-band top is the perfect cell's highest level, moved by r²SCAN's step from its k-point to the true top, and the gap of 4.3 eV is DD-RSH-CAM's by our DFT code. These values leave out spin–orbit coupling, which narrows the ground state's gap by 0.02 eV. DD-RSH-CAM's share of exact exchange falls from 100% at short range to 18% at long range, which is the inverse of the crystal's electronic permittivity, and is half way between at 0.4 Å. Where a band edge is made of d levels whose shell isn't full, DD-RSH-CAM's gap can be far too wide: by 1 to 3 eV in the monoxides from MnO to NiO (Liu et al., 2020, J. Phys.: Condens. Matter 32, 015502). In our tests it is 0.7 eV too wide in TiO₂, whose shell is empty, and in LiCoO₂, whose cobalt has no moment, it is 6.5 eV where HSE06 gives 4.2.", "As the Fermi level rises through the gap, the defect's charge goes from +1 to −1. (+1/−1) lies 1.82 eV above the valence-band top and 2.48 eV below the conduction-band bottom. It takes more than one electron at once (negative U), and there the charge 0 lies 0.12 eV higher.", "Counting from the valence-band top, the study from r²SCAN's energies, in HSE06's gap of 3.7 eV, has (+1/−1) at 1.46 eV. That puts (+1/−1) 2.27 eV below HSE06's conduction-band bottom.", "At a charge of −1, it has 5 O at 2.17 to 2.55 Å, where Sb had 5 O at 2.02 to 2.51 Å. At a charge of +1, it has 5 O at 1.98 to 2.17 Å, where Sb had 3 O at 2.02 to 2.08 Å.", "At a charge of −1, DD-RSH-CAM leaves a force of 0.8 eV/Å, net of any in the perfect cell, on an atom, so that state might gain up to some tenths of an eV by relaxing."]}, "run_times": {"this_property": ["Our DFT code, r²SCAN DFPT permittivity and Born charges with their ground state (24 atoms, 24 k-points, further k-points of its own for the field's response): 39 s on 16 vCPUs (AMD EPYC).", "Our DFT code, RPA@r²SCAN dielectric matrix at one q-point with its ground state (24 atoms, 4 k-points, 1,364 empty bands, 150 eV screening cutoff): 2.0 min on 16 vCPUs (AMD EPYC).", "Our DFT code, DD-RSH-CAM single point (24 atoms, 24 k-points): 1.8 min on 16 vCPUs (AMD EPYC).", "Our DFT code, DD-RSH-CAM's screened stand-in single point with band energies (24 atoms, 24 k-points, bands at 1 k-point): 1.9 min on 16 vCPUs (AMD EPYC).", "Our DFT code, r²SCAN single point (24 atoms, 24 k-points): 15 s on 4 vCPUs (AMD EPYC).", "Our DFT code, HSE06 single point (24 atoms, 24 k-points): 84 s on 16 vCPUs (AMD EPYC).", "Our DFT code, HSE06 single point with band energies (24 atoms, 24 k-points, bands at 1 k-point): 95 s on 16 vCPUs (AMD EPYC).", "Our DFT code, r²SCAN single point with band energies (24 atoms, 64 k-points, bands at 4 k-points): 27 s on 4 vCPUs (AMD EPYC).", "Our DFT code, r²SCAN DFPT Γ-point phonons, permittivity and Born charges with their ground state (24 atoms, 24 k-points, further k-points of its own for the field's response): 3.2 min on 16 vCPUs (Intel Xeon).", "Our DFT code, r²SCAN DFPT Γ-point phonons with their ground state (24 atoms, 120 k-points): 7.3 min on 16 vCPUs (Intel Xeon).", "pydefect, finite-size charge corrections, 10 runs: 2 to 3 s each on 4 vCPUs (AMD EPYC), summing to 22 s.", "Its runs, timed or not, include those on the perfect crystal, and the semilocal search for the defect's structures."]}}